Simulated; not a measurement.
{"formula": "Ag2ZnI4", "space_group": "Pmn2_1", "property": "surface energy and band edges", "of": {"face": "(1 0 0)", "terminations": ["ZnI2, with Ag2I2 at 2.20 Å beneath it as cut", "Ag2I2, with ZnI2 at 2.20 Å beneath it as cut"]}, "method": {"name": "r²SCAN+rVV10 on a slab", "program": "dft"}, "notes": ["The cut breaks 3.6 Ag–I (2.82 to 2.83 Å) and 1.8 Zn–I (2.62 Å) bonds per nm², for the two new faces together.", "The slab's two sides differ, so its energy and stress are their means, and any pair of numbers is in the order of the terminations.", "The slab is bare and stoichiometric. A learned potential (PET-OMat) chose its cut and starting positions, from which r²SCAN+rVV10 relaxed it, with its middle held.", "The values leave out spin–orbit coupling.", "The remaining notes are on the crystal's structure and ground state.", "r²SCAN+rVV10 puts Cu's and Ag's filled d levels too high, so such a compound's gap is typically 1 to 2 eV too narrow, and can close.", "With spin–orbit coupling a gap in r²SCAN+rVV10 is usually too narrow, so it needn't be nearer the real one than the gap without."], "caution": "Some of these results are doubtful; see the notes after them.", "values": {"mean_surface_energy_J_per_m2": null, "ionisation_energy_eV": null, "electron_affinity_eV": null}, "structure": {"cell": {"a": 8.817, "b": 7.617, "c": 7.245}, "sites": [["Ag", "4b", 0.2451, 0.1829, 0], ["Zn", "2a", 0, 0.6758, 0.0072], ["I", "2a", 0, 0.3639, 0.1619], ["I", "2a", 0, 0.6407, 0.6486], ["I", "4b", 0.2525, 0.8264, 0.1117]], "relaxed_in": "r²SCAN+rVV10", "starting_structure": "a calculated one from the Materials Project", "slab": {"atoms": 42, "thickness_A": 26.5, "surface_cell": {"a": 7.25, "b": 7.62, "gamma": 90.0}}}, "ground_state": {"method": "r²SCAN+rVV10", "program": "dft", "energy_above_hull_meV_per_atom": 7, "magnetic_order": "none"}, "notes_on_the_results": {"notes": ["More than 3.5 Å below the face, neighbouring atoms move 0.5 Å against each other as the slab relaxes, so it may no longer be a piece of this crystal. So its figures are unreliable, and none is given as a value."], "on_the_method": {"known_error": "None applies, since it gives no value."}}, "run_times": {"this_property": ["The learned potential PET-OMat, first guess at the structure, which DFT may not use (14 atoms): 9 s on 4 vCPUs (AMD EPYC).", "The learned potential PET-OMat, screening and relaxations of candidate slabs, 3 runs (at most 128 atoms): from 53 s (1 face) to 6.9 min (13 faces) on 16 vCPUs (AMD EPYC), summing to 8.9 min.", "r²SCAN+rVV10 relaxation in a fixed cell, 11 runs (cell with vacuum): from 28 s (42 atoms, 6 k-points, 5 steps) to 4.2 min (56 atoms, 6 k-points, 8 steps) on 16 vCPUs, summing to 17 min.", "r²SCAN+rVV10 single point, 11 runs (cell with vacuum): from 33 s (28 atoms, 9 k-points) to 93 s (56 atoms, 6 k-points) on 16 vCPUs (Intel Xeon), summing to 9.1 min.", "r²SCAN+rVV10 single point, 9 runs: from 32 s (14 atoms, 36 k-points) to 91 s (28 atoms, 9 k-points, cell with vacuum) on 4 vCPUs (Intel Xeon), summing to 10 min.", "r²SCAN+rVV10 single point with band energies, 5 runs (42 atoms, cell with vacuum): from 1.9 min (9 k-points, bands at 16 k-points) to 3.4 min (9 k-points, bands at 20 k-points) on 16 vCPUs (Intel Xeon), summing to 13 min.", "r²SCAN+rVV10 single point with band energies, 2 runs (14 atoms, bands at 1 k-point): 35 s (24 k-points) and 41 s (3×3×3 k-mesh) on 4 vCPUs (Intel Xeon).", "HSE06 single point, 5 runs: from 55 s (14 atoms, 24 k-points) to 2.2 min (28 atoms, 4 k-points, cell with vacuum) on 16 vCPUs (Intel Xeon), summing to 9.0 min.", "Together these used 16 vCPU-hours.", "These runs were for 6 cuts of its faces together."]}}